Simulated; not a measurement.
{"formula": "C7H7NO6Zn", "space_group": "C2/c", "property": "band gap", "method": {"name": "HSE06, without phonons or spin–orbit coupling, but for the values that name the coupling", "program": "dft"}, "notes": ["HSE06's band edges were sought on its k-mesh, at points where the ground state's bands lie at or near their edges, and where its own levels pointed to a narrower gap. So a place that symmetry doesn't fix is usually taken from those bands, and is only rough.", "Coordinates of k are in the reciprocal axes of the conventional cell."], "values": {"band_gap_eV": 4.79, "gap_type": "indirect, but nearly direct", "valence_top_at": "near k = (0.27, 0.79, −0.34)", "conduction_bottom_at": "near k = (0.57, 0.03, −0.47)", "least_direct_gap_eV": 4.82, "least_direct_gap_at": "near k = (0.65, 0, −0.53)", "band_gap_with_spin_orbit_eV": 4.79}, "structure": {"cell": {"a": 9.986, "b": 11.892, "c": 7.042, "beta": 106.44}, "sites": [["N", "4e", 0, 0.1577, 0.25], ["H", "4e", 0, 0.8327, 0.25], ["H", "8f", 0.0735, 0.4019, 0.6216], ["H", "8f", 0.1101, 0.2743, 0.6042], ["H", "8f", 0.1964, 0.1493, 0.2112], ["Zn", "4e", 0, 0.3428, 0.25], ["C", "4e", 0, 0.9238, 0.25], ["C", "8f", 0.1108, 0.0999, 0.2318], ["C", "8f", 0.1171, 0.017, 0.7371], ["C", "8f", 0.246, 0.0779, 0.7282], ["O", "8f", 0.0395, 0.3324, 0.548], ["O", "8f", 0.1424, 0.4773, 0.2527], ["O", "8f", 0.2413, 0.1823, 0.7034]], "relaxed_in": "r²SCAN+rVV10", "starting_structure": "a measured one from the Crystallography Open Database"}, "ground_state": {"method": "r²SCAN+rVV10", "program": "dft", "energy_above_hull_meV_per_atom": 139, "band_gap_eV": 3.4, "magnetic_order": "none"}, "notes_on_the_results": {"notes": ["At their nearest, the two edges' k-points lie 0.20 Å⁻¹ apart.", "Spin–orbit coupling doesn't change the gap in r²SCAN on this structure, and so is taken not to change HSE06's."], "on_the_method": {"known_error": "In our tests on crystals other than halides to which it gave 4 to 6 eV, HSE06 missed 14 measured band gaps by 0.4 eV on average, nearly always too narrow, and 28 edges of absorption by as much, either way."}}, "run_times": {"this_property": ["HSE06 single point with band energies (44 atoms, 12 k-points, bands at 6 k-points): 32 s on 16 vCPUs (AMD EPYC).", "r²SCAN single point (44 atoms, 24 k-points): 14 s on 4 vCPUs (AMD EPYC).", "r²SCAN single point (44 atoms, 96 k-points): 14 s on 16 vCPUs (AMD EPYC).", "r²SCAN single point with band energies, 3 runs (44 atoms, 24 k-points): from 12 s (bands at 60 k-points) to 15 s (bands at 61 k-points) on 16 vCPUs (AMD EPYC), summing to 41 s.", "r²SCAN+SOC single point with band energies (44 atoms, 24 k-points, with a search for the band edges over many further k-points): 20 s on 16 vCPUs (AMD EPYC).", "Together these used 29 vCPU-minutes.", "Of these, the runs added for a study of the band edges with spin–orbit coupling (methods run: r²SCAN, r²SCAN+SOC) used 21 vCPU-minutes.", "A calculation may also rest on runs that weren't added for it."]}}